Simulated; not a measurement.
{"material": "amorphous Al₀.₆Zr₀.₄O₁.₄₆N₀.₁₆ on GaN", "family": "amorphous insulators on GaN and silicon carbide", "design": {"channel": "GaN", "host": "Al", "guest": "Zr", "share": 0.4, "nitrogen": 0.1}, "what": "one cell of amorphous Al₀.₆Zr₀.₄O₁.₄₆N₀.₁₆", "formula": "Al27Zr18N7O66", "method": "Quenched from the melt with the learned potential PET-MAD, which also gave the vibrations, and relaxed with its cell in r²SCAN (our DFT code). The gap with vibrations is from one snapshot, so its difference from the gap at rest is noisy. A gap is at Γ. It passes over one filled level for every 20 anions, and up to as many empty ones that are spread over fewer than ten atoms. The optical permittivity is from r²SCAN in VASP.", "check_against_measurements": {"summary": "Barriers for holes were compared with 18 photoemission values from three groups, mostly of simple oxides on GaN. A change of insulator within one group's values was 0.63 eV off, against 1.03 eV for predicting no change, but among the metal oxides alone it was hardly better than predicting no change. Barriers for electrons failed the same check (1.6 eV off, no better than no change), and oxynitrides, the interface's own dipole and the other properties are unchecked.", "properties": {"barrier for holes": {"bar": "missed, with an error in a change of 0.63 eV, where 0.5 was allowed and predicting no change gives 1.03", "least_change_taken_as_resolved": "0.65 eV"}}, "failed": {"barrier for electrons": "an error in a change of 1.63 eV, against a bar of 0.50 and 1.60 for predicting no change"}}, "known_limit": "Against 12 measured cases on GaN and SiC, ten of this method's conduction edges were within about 0.8 eV, as often high as low. MgO's was about 3 eV too low, and that of an oxide of Al and Ti 1.5 eV too high. So a change in the barrier for electrons between insulators was no better than predicting none.", "caveats": ["By our own rule, a cell is partly crystallised if its cations' strongest Bragg peak is over half a perfect crystal's. Glassy ones have 0.15 to 0.4 of it, and some lie between.", "The hybrid's gaps of these glasses can miss those of real films by about 2 eV either way. Silica's is 9.9 eV against a measured 8.9 (Afanas'ev and Stesmans, 2000), and MgO's barriers on GaN are 2.3 eV for holes and 0.1 for electrons, against a measured 1.2 and 2.8 (Supardan and colleagues, 2019)."], "quench_ps": 14.7, "partly_crystallised": false, "density_g_cm3": 4.13, "optical_permittivity_zz": 3.699, "gap_ev": {"r2scan": 3.853, "hse06": 4.773, "dielectric_dependent_pbe0": 5.704, "dielectric_dependent_pbe0_with_vibrations": 5.375}, "cations": {"Al": {"anions_around": 4.407, "median_bond_angstrom": 1.817}, "Zr": {"anions_around": 6.333, "median_bond_angstrom": 2.131}}, "largest_force_left_ev_angstrom": 0.031, "structure_from_learned_potential": {"lattice_angstrom": [[11.255, 0.0, 0.0], [0.0, 11.255, 0.0], [0.0, 0.0, 11.255]], "sites_fractional": [["O", 0.0524, 0.7991, 0.5094], ["Al", 0.5724, 0.3475, 0.2528], ["Zr", 0.6214, 0.2583, 0.5421], ["Al", 0.761, 0.7821, 0.0486], ["Zr", 0.2126, 0.5006, 0.8315], ["O", 0.2003, 0.8479, 0.3521], ["O", 0.4942, 0.4828, 0.3186], ["O", 0.4607, 0.6376, 0.5007], ["O", 0.4025, 0.3219, 0.2114], ["Zr", 0.4912, 0.8288, 0.5043], ["O", 0.5998, 0.3609, 0.6984], ["Al", 0.6279, 0.965, 0.7584], ["O", 0.1166, 0.1168, 0.8788], ["N", 0.1932, 0.2954, 0.3097], ["Zr", 0.5118, 0.6532, 0.1913], ["Al", 0.7533, 0.71, 0.7733], ["O", 0.5988, 0.0467, 0.2115], ["Al", 0.2099, 0.8707, 0.5146], ["N", 0.7892, 0.2075, 0.5142], ["Zr", 0.8403, 0.1349, 0.6796], ["O", 0.5813, 0.9632, 0.9117], ["O", 0.9155, 0.4634, 0.6465], ["O", 0.9618, 0.3017, 0.3482], ["O", 0.0403, 0.4193, 0.8596], ["O", 0.5546, 0.233, 0.3704], ["O", 0.679, 0.5844, 0.7094], ["Zr", 0.3582, 0.0362, 0.65], ["O", 0.1979, 0.146, 0.1244], ["Zr", 0.2503, 0.5746, 0.0924], ["N", 0.933, 0.5478, 0.2944], ["O", 0.1685, 0.4055, 0.6764], ["O", 0.2139, 0.652, 0.9296], ["Zr", 0.4539, 0.3577, 0.0005], ["O", 0.7718, 0.9066, 0.1595], ["O", 0.7312, 0.3737, 0.2919], ["O", 0.4061, 0.2958, 0.8217], ["O", 0.3502, 0.9605, 0.4885], ["O", 0.418, 0.9536, 0.0661], ["Al", 0.5462, 0.4977, 0.7576], ["Zr", 0.2479, 0.7945, 0.8052], ["O", 0.6747, 0.6345, 0.342], ["O", 0.0081, 0.2159, 0.671], ["Zr", 0.0724, 0.4503, 0.3528], ["Al", 0.3305, 0.4105, 0.3271], ["Al", 0.9284, 0.8636, 0.8126], ["O", 0.2309, 0.526, 0.2713], ["Al", 0.0995, 0.087, 0.7176], ["Al", 0.7566, 0.735, 0.4405], ["Zr", 0.3331, 0.3161, 0.6511], ["O", 0.569, 0.4823, 0.9117], ["O", 0.341, 0.418, 0.4885], ["O", 0.8253, 0.8592, 0.3764], ["O", 0.4244, 0.5274, 0.095], ["Al", 0.546, 0.2271, 0.7681], ["O", 0.9773, 0.0339, 0.0605], ["O", 0.3995, 0.1759, 0.0206], ["Al", 0.7187, 0.9697, 0.3049], ["Al", 0.8355, 0.0458, 0.127], ["O", 0.8879, 0.8435, 0.9674], ["O", 0.0858, 0.8568, 0.8751], ["O", 0.2703, 0.4242, 0.9835], ["O", 0.6502, 0.7726, 0.5406], ["Al", 0.966, 0.6345, 0.162], ["Al", 0.7554, 0.2657, 0.9598], ["O", 0.1933, 0.916, 0.0784], ["Al", 0.3019, 0.2032, 0.2236], ["Al", 0.7736, 0.5124, 0.6013], ["N", 0.6643, 0.1196, 0.7162], ["O", 0.3132, 0.9759, 0.8244], ["O", 0.7492, 0.8661, 0.7641], ["O", 0.6041, 0.2417, 0.9115], ["Zr", 0.0081, 0.6498, 0.6009], ["O", 0.1213, 0.5507, 0.4956], ["Zr", 0.5635, 0.0976, 0.0456], ["O", 0.7482, 0.1266, 0.0338], ["Al", 0.5133, 0.083, 0.3385], ["Al", 0.7709, 0.5303, 0.2486], ["N", 0.3804, 0.5127, 0.722], ["O", 0.3428, 0.7254, 0.1402], ["O", 0.8171, 0.6544, 0.1262], ["O", 0.5923, 0.2884, 0.11], ["O", 0.8699, 0.2128, 0.8584], ["Al", 0.4909, 0.8467, 0.9732], ["O", 0.1598, 0.6456, 0.7096], ["Al", 0.0393, 0.881, 0.0313], ["Al", 0.9891, 0.163, 0.9591], ["O", 0.4072, 0.7677, 0.8729], ["Al", 0.9726, 0.4147, 0.0033], ["N", 0.9813, 0.2725, 0.0781], ["Al", 0.5705, 0.5506, 0.4362], ["O", 0.1725, 0.9611, 0.6402], ["O", 0.5894, 0.7685, 0.0741], ["O", 0.727, 0.6744, 0.9223], ["O", 0.0498, 0.5378, 0.0723], ["Al", 0.0193, 0.3646, 0.7118], ["O", 0.9121, 0.7176, 0.744], ["O", 0.9526, 0.9988, 0.7295], ["Zr", 0.0538, 0.1928, 0.2295], ["O", 0.3067, 0.7702, 0.5975], ["O", 0.8075, 0.4206, 0.9805], ["O", 0.8151, 0.1078, 0.2748], ["O", 0.8413, 0.6346, 0.5232], ["Zr", 0.2993, 0.5826, 0.5746], ["O", 0.6454, 0.5268, 0.1412], ["O", 0.3693, 0.0712, 0.2787], ["Al", 0.8156, 0.25, 0.3576], ["O", 0.4625, 0.7998, 0.3125], ["O", 0.0246, 0.782, 0.1667], ["Al", 0.6969, 0.5356, 0.9917], ["O", 0.0364, 0.0243, 0.3098], ["O", 0.5061, 0.9212, 0.6678], ["O", 0.6634, 0.4506, 0.5085], ["Zr", 0.3237, 0.8863, 0.2232], ["O", 0.2329, 0.1715, 0.6757], ["Zr", 0.2648, 0.0541, 0.9805], ["Zr", 0.0123, 0.8618, 0.3347], ["O", 0.5996, 0.9775, 0.4178], ["N", 0.4592, 0.1854, 0.6127]]}, "structure_after_r2scan": {"lattice_angstrom": [[11.202, -0.061, -0.168], [-0.061, 11.146, 0.034], [-0.168, 0.034, 11.352]], "sites_fractional": [["O", 0.0533, 0.7958, 0.5051], ["Al", 0.5582, 0.3329, 0.2668], ["Zr", 0.6235, 0.2524, 0.552], ["Al", 0.7571, 0.7965, 0.0234], ["Zr", 0.2181, 0.497, 0.8309], ["O", 0.2013, 0.8429, 0.3504], ["O", 0.4928, 0.4772, 0.3225], ["O", 0.4654, 0.6376, 0.5089], ["O", 0.3959, 0.3101, 0.2307], ["Zr", 0.4963, 0.8277, 0.512], ["O", 0.5998, 0.3676, 0.7015], ["Al", 0.6282, 0.9789, 0.7652], ["O", 0.1181, 0.116, 0.8813], ["N", 0.184, 0.2927, 0.3149], ["Zr", 0.5203, 0.6519, 0.1934], ["Al", 0.7341, 0.7355, 0.7356], ["O", 0.5963, 0.0427, 0.2183], ["Al", 0.2118, 0.8698, 0.5101], ["N", 0.7899, 0.1971, 0.5181], ["Zr", 0.8409, 0.1203, 0.6807], ["O", 0.5862, 0.9675, 0.916], ["O", 0.9153, 0.4618, 0.6517], ["O", 0.954, 0.3037, 0.3424], ["O", 0.046, 0.4156, 0.8586], ["O", 0.5511, 0.2177, 0.383], ["O", 0.6778, 0.5846, 0.7036], ["Zr", 0.3581, 0.0339, 0.6543], ["O", 0.1963, 0.1483, 0.1256], ["Zr", 0.2529, 0.5678, 0.0929], ["N", 0.9211, 0.5559, 0.2802], ["O", 0.1691, 0.4059, 0.6746], ["O", 0.2165, 0.6468, 0.9303], ["Zr", 0.4623, 0.3646, 0.9993], ["O", 0.7714, 0.9045, 0.1534], ["O", 0.7208, 0.3618, 0.3007], ["O", 0.4113, 0.3065, 0.823], ["O", 0.3611, 0.9587, 0.4902], ["O", 0.4203, 0.9523, 0.0663], ["Al", 0.5483, 0.5049, 0.7613], ["Zr", 0.2456, 0.7916, 0.8101], ["O", 0.668, 0.6328, 0.352], ["O", 0.0062, 0.2124, 0.6716], ["Zr", 0.0648, 0.454, 0.3436], ["Al", 0.324, 0.4067, 0.3323], ["Al", 0.9278, 0.8662, 0.8074], ["O", 0.2286, 0.5236, 0.2714], ["Al", 0.1039, 0.0871, 0.7173], ["Al", 0.7546, 0.7338, 0.4495], ["Zr", 0.3358, 0.3176, 0.6523], ["O", 0.5744, 0.4948, 0.9154], ["O", 0.3409, 0.4189, 0.4905], ["O", 0.8225, 0.8524, 0.3743], ["O", 0.4303, 0.5204, 0.1032], ["Al", 0.5486, 0.2361, 0.7753], ["O", 0.9814, 0.0393, 0.0691], ["O", 0.4021, 0.1775, 0.0115], ["Al", 0.7194, 0.9627, 0.3007], ["Al", 0.8369, 0.0447, 0.1264], ["O", 0.8851, 0.8675, 0.9578], ["O", 0.0852, 0.8497, 0.8781], ["O", 0.2744, 0.4205, 0.9834], ["O", 0.6663, 0.7728, 0.5677], ["Al", 0.9558, 0.6351, 0.1448], ["Al", 0.7665, 0.2682, 0.9556], ["O", 0.1935, 0.9149, 0.0803], ["Al", 0.2926, 0.195, 0.2386], ["Al", 0.7718, 0.5072, 0.6069], ["N", 0.6639, 0.1325, 0.7182], ["O", 0.3091, 0.9755, 0.8265], ["O", 0.7599, 0.8984, 0.7514], ["O", 0.6096, 0.2506, 0.9182], ["Zr", 0.0054, 0.6486, 0.6011], ["O", 0.1135, 0.5486, 0.4898], ["Zr", 0.5638, 0.1028, 0.0526], ["O", 0.748, 0.1353, 0.0418], ["Al", 0.5109, 0.068, 0.3452], ["Al", 0.7622, 0.5142, 0.2652], ["N", 0.3801, 0.5167, 0.7219], ["O", 0.3455, 0.7196, 0.1389], ["O", 0.8278, 0.657, 0.0604], ["O", 0.5796, 0.287, 0.1215], ["O", 0.8729, 0.2034, 0.8588], ["Al", 0.4939, 0.8478, 0.9735], ["O", 0.1586, 0.6445, 0.7091], ["Al", 0.0376, 0.8844, 0.03], ["Al", 0.9945, 0.164, 0.9606], ["O", 0.4066, 0.7674, 0.8745], ["Al", 0.9741, 0.4187, 0.9974], ["N", 0.9784, 0.2765, 0.0752], ["Al", 0.5654, 0.5435, 0.4427], ["O", 0.1765, 0.9657, 0.6293], ["O", 0.5913, 0.7684, 0.0749], ["O", 0.7016, 0.709, 0.8909], ["O", 0.0544, 0.5366, 0.0747], ["Al", 0.021, 0.3617, 0.7111], ["O", 0.9005, 0.7275, 0.7283], ["O", 0.9681, 0.9946, 0.7244], ["Zr", 0.0465, 0.1917, 0.2273], ["O", 0.3083, 0.7701, 0.596], ["O", 0.8104, 0.4275, 0.9681], ["O", 0.8176, 0.1019, 0.2757], ["O", 0.8408, 0.6236, 0.5181], ["Zr", 0.297, 0.5833, 0.5749], ["O", 0.6617, 0.5405, 0.1423], ["O", 0.3657, 0.0604, 0.2811], ["Al", 0.8127, 0.2401, 0.363], ["O", 0.4636, 0.7943, 0.3174], ["O", 0.0173, 0.7831, 0.1605], ["Al", 0.7112, 0.5602, 0.986], ["O", 0.038, 0.0197, 0.3105], ["O", 0.5097, 0.9209, 0.6747], ["O", 0.6644, 0.4428, 0.5088], ["Zr", 0.323, 0.8783, 0.2215], ["O", 0.2363, 0.1724, 0.6834], ["Zr", 0.267, 0.0561, 0.9844], ["Zr", 0.0107, 0.8554, 0.3303], ["O", 0.6058, 0.963, 0.42], ["N", 0.4582, 0.1856, 0.6204]]}, "run_times": ["r²SCAN and HSE06 on the channel's crystal in our DFT code (4 atoms): 11 s on 16 vCPUs (Intel Xeon).", "melt, quench and vibrations of the glass with PET-MAD, 6 runs (118 atoms): 1,166 to 4,016 s each on 4 vCPUs (AMD EPYC, Intel Xeon).", "r²SCAN relaxation of the glass in our DFT code, 6 runs (118 atoms): 136 to 766 s each on 16 vCPUs (AMD EPYC, Intel Xeon).", "levels of the glass in our DFT code, once with HSE06 and twice with dielectric-dependent PBE0, 6 runs (118 atoms): 195 to 764 s each on 16 vCPUs (AMD EPYC, Intel Xeon).", "melt and quench of the insulator on the channel with PET-MAD, 10 runs (295 atoms): 1,204 to 1,750 s each on 16 vCPUs (AMD EPYC, Intel Xeon).", "r²SCAN relaxation of the stack in our DFT code, 10 runs (385 atoms): 396 to 827 s each on 16 vCPUs (Intel Xeon)."]}